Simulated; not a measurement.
{"formula": "PdCrSnO6", "space_group": "P4_2nm", "property": "shifts of the vibrations at Γ with pressure", "method": {"name": "harmonic modes at Γ, from force constants by displacements in r²SCAN, in cells with 2% less and more volume, with the shape and atoms relaxed, in the same magnetic order", "program": "The DFT code, with our own scripts for the modes and their slopes", "known_error": "We haven't tested a magnet's slopes against measurement, but in 14 insulators without moments, half of 62 measured slopes, all under 10 cm⁻¹ per GPa, were met within 0.4."}, "notes": ["A Grüneisen parameter is −d ln ν/d ln V, and a slope is that times the frequency over the bulk modulus, both at zero pressure and 0 K.", "In our tests, two codes' Grüneisen parameters differed by up to 0.15 for lines above 170 cm⁻¹, and mostly by up to 0.4 for those from 90 to 150, and none under 90 was compared. For a line near 90 cm⁻¹ that pressure softens fast, they were −5.9 and −4.4.", "Polar modes are taken at their transverse frequencies.", "The values leave out spin–orbit coupling.", "The remaining notes are on the crystal's structure and ground state.", "r²SCAN can choose the wrong magnetic order, or give one to a crystal that really has none."], "caution": "The crystal's structure or ground state is in some doubt; see the notes after the results.", "values": {"highest_mode_slope_cm-1_per_GPa": 5.6, "highest_mode_gruneisen_parameter": 1.67, "least_gruneisen_parameter_of_modes_from_50_cm-1": -7.1, "modes": [{"frequency_cm-1": 106, "symmetry": "E", "allowed_in": "Raman and infrared", "gruneisen_parameter": 0.6, "slope_cm-1_per_GPa": 0.3, "kinetic_energy_and_motion": "Sn 74%"}, {"frequency_cm-1": 113, "symmetry": "B1", "allowed_in": "Raman", "gruneisen_parameter": -7.1, "slope_cm-1_per_GPa": -3.5, "kinetic_energy_and_motion": "O 100%"}, {"frequency_cm-1": 161, "symmetry": "E", "allowed_in": "Raman and infrared", "gruneisen_parameter": 1.0, "slope_cm-1_per_GPa": 0.7, "kinetic_energy_and_motion": "Pd 45%, Cr 31%, O 23%"}, {"frequency_cm-1": 186, "symmetry": "B2", "allowed_in": "Raman", "gruneisen_parameter": 0.97, "slope_cm-1_per_GPa": 0.8, "kinetic_energy_and_motion": "Sn 63%, Pd 22%"}, {"frequency_cm-1": 195, "symmetry": "E", "allowed_in": "Raman and infrared", "gruneisen_parameter": 0.2, "slope_cm-1_per_GPa": 0.2, "kinetic_energy_and_motion": "O 46%, Sn 42%"}, {"frequency_cm-1": 206, "symmetry": "A2", "allowed_in": "neither Raman nor infrared", "gruneisen_parameter": -1.1, "slope_cm-1_per_GPa": -1.0, "kinetic_energy_and_motion": "O 100%"}, {"frequency_cm-1": 254, "symmetry": "B2", "allowed_in": "Raman", "gruneisen_parameter": 1.22, "slope_cm-1_per_GPa": 1.4, "kinetic_energy_and_motion": "Pd 61%, Sn 23%, O 16%"}, {"frequency_cm-1": 258, "symmetry": "A2", "allowed_in": "neither Raman nor infrared", "gruneisen_parameter": -0.25, "slope_cm-1_per_GPa": -0.3, "kinetic_energy_and_motion": "O 100%"}, {"frequency_cm-1": 259, "symmetry": "E", "allowed_in": "Raman and infrared", "gruneisen_parameter": 0.75, "slope_cm-1_per_GPa": 0.9, "kinetic_energy_and_motion": "O 67%, Sn 19%"}, {"frequency_cm-1": 274, "symmetry": "E", "allowed_in": "Raman and infrared", "gruneisen_parameter": 2.42, "slope_cm-1_per_GPa": 2.9, "kinetic_energy_and_motion": "Cr 50%, Pd 24%, O 23%"}, {"frequency_cm-1": 281, "symmetry": "A1", "allowed_in": "Raman and infrared", "gruneisen_parameter": 1.0, "slope_cm-1_per_GPa": 1.2, "kinetic_energy_and_motion": "Sn 59%, Pd 33%"}, {"frequency_cm-1": 282, "symmetry": "E", "allowed_in": "Raman and infrared", "gruneisen_parameter": 1.06, "slope_cm-1_per_GPa": 1.3, "kinetic_energy_and_motion": "O 72%, Cr 19%"}, {"frequency_cm-1": 315, "symmetry": "B1", "allowed_in": "Raman", "gruneisen_parameter": 0.25, "slope_cm-1_per_GPa": 0.3, "kinetic_energy_and_motion": "O 100%"}, {"frequency_cm-1": 321, "symmetry": "E", "allowed_in": "Raman and infrared", "gruneisen_parameter": 0.3, "slope_cm-1_per_GPa": 0.4, "kinetic_energy_and_motion": "O 70%, Cr 21%"}, {"frequency_cm-1": 321, "symmetry": "B2", "allowed_in": "Raman", "gruneisen_parameter": 1.21, "slope_cm-1_per_GPa": 1.7, "kinetic_energy_and_motion": "Cr 65%, O 28%"}, {"frequency_cm-1": 333, "symmetry": "E", "allowed_in": "Raman and infrared", "gruneisen_parameter": 1.62, "slope_cm-1_per_GPa": 2.4, "kinetic_energy_and_motion": "Cr 45%, Pd 31%"}, {"frequency_cm-1": 361, "symmetry": "B1", "allowed_in": "Raman", "gruneisen_parameter": 0.64, "slope_cm-1_per_GPa": 1.0, "kinetic_energy_and_motion": "O 100%"}, {"frequency_cm-1": 369, "symmetry": "A1", "allowed_in": "Raman and infrared", "gruneisen_parameter": 1.17, "slope_cm-1_per_GPa": 1.9, "kinetic_energy_and_motion": "Cr 69%, Pd 23%"}, {"frequency_cm-1": 376, "symmetry": "A2", "allowed_in": "neither Raman nor infrared", "gruneisen_parameter": 0.65, "slope_cm-1_per_GPa": 1.1, "kinetic_energy_and_motion": "O 100%"}, {"frequency_cm-1": 413, "symmetry": "E", "allowed_in": "Raman and infrared", "gruneisen_parameter": 3.01, "slope_cm-1_per_GPa": 5.5, "kinetic_energy_and_motion": "O 91%; stretches Cr–O"}, {"frequency_cm-1": 487, "symmetry": "E", "allowed_in": "Raman and infrared", "gruneisen_parameter": 2.08, "slope_cm-1_per_GPa": 4.5, "kinetic_energy_and_motion": "O 91%; stretches Cr–O and Pd–O"}, {"frequency_cm-1": 533, "symmetry": "A1", "allowed_in": "Raman and infrared", "gruneisen_parameter": 1.66, "slope_cm-1_per_GPa": 3.9, "kinetic_energy_and_motion": "O 73%; stretches Cr–O and Pd–O"}, {"frequency_cm-1": 540, "symmetry": "B2", "allowed_in": "Raman", "gruneisen_parameter": 1.98, "slope_cm-1_per_GPa": 4.7, "kinetic_energy_and_motion": "O 98%; stretches Cr–O and Pd–O"}, {"frequency_cm-1": 542, "symmetry": "E", "allowed_in": "Raman and infrared", "gruneisen_parameter": 2.14, "slope_cm-1_per_GPa": 5.1, "kinetic_energy_and_motion": "O 96%; stretches Cr–O and Pd–O"}, {"frequency_cm-1": 555, "symmetry": "E", "allowed_in": "Raman and infrared", "gruneisen_parameter": 1.47, "slope_cm-1_per_GPa": 3.6, "kinetic_energy_and_motion": "O 96%"}, {"frequency_cm-1": 569, "symmetry": "A1", "allowed_in": "Raman and infrared", "gruneisen_parameter": 1.65, "slope_cm-1_per_GPa": 4.1, "kinetic_energy_and_motion": "O 99%; stretches Pd–O and Cr–O"}, {"frequency_cm-1": 579, "symmetry": "A1", "allowed_in": "Raman and infrared", "gruneisen_parameter": 1.43, "slope_cm-1_per_GPa": 3.7, "kinetic_energy_and_motion": "O 96%"}, {"frequency_cm-1": 593, "symmetry": "E", "allowed_in": "Raman and infrared", "gruneisen_parameter": 2.25, "slope_cm-1_per_GPa": 5.9, "kinetic_energy_and_motion": "O 91%; stretches Pd–O"}, {"frequency_cm-1": 604, "symmetry": "B2", "allowed_in": "Raman", "gruneisen_parameter": 1.38, "slope_cm-1_per_GPa": 3.7, "kinetic_energy_and_motion": "O 81%; stretches Cr–O and Pd–O"}, {"frequency_cm-1": 625, "symmetry": "B2", "allowed_in": "Raman", "gruneisen_parameter": 1.33, "slope_cm-1_per_GPa": 3.7, "kinetic_energy_and_motion": "O 86%"}, {"frequency_cm-1": 636, "symmetry": "A1", "allowed_in": "Raman and infrared", "gruneisen_parameter": 1.83, "slope_cm-1_per_GPa": 5.1, "kinetic_energy_and_motion": "O 98%"}, {"frequency_cm-1": 653, "symmetry": "E", "allowed_in": "Raman and infrared", "gruneisen_parameter": 1.91, "slope_cm-1_per_GPa": 5.5, "kinetic_energy_and_motion": "O 90%; stretches Pd–O"}, {"frequency_cm-1": 662, "symmetry": "B2", "allowed_in": "Raman", "gruneisen_parameter": 1.78, "slope_cm-1_per_GPa": 5.2, "kinetic_energy_and_motion": "O 93%; stretches Cr–O"}, {"frequency_cm-1": 721, "symmetry": "B2", "allowed_in": "Raman", "gruneisen_parameter": 1.89, "slope_cm-1_per_GPa": 6.0, "kinetic_energy_and_motion": "O 94%; stretches Pd–O"}, {"frequency_cm-1": 734, "symmetry": "A1", "allowed_in": "Raman and infrared", "gruneisen_parameter": 1.89, "slope_cm-1_per_GPa": 6.1, "kinetic_energy_and_motion": "O 98%; stretches Pd–O"}, {"frequency_cm-1": 746, "symmetry": "A1", "allowed_in": "Raman and infrared", "gruneisen_parameter": 1.63, "slope_cm-1_per_GPa": 5.4, "kinetic_energy_and_motion": "O 100%"}, {"frequency_cm-1": 759, "symmetry": "B2", "allowed_in": "Raman", "gruneisen_parameter": 1.67, "slope_cm-1_per_GPa": 5.6, "kinetic_energy_and_motion": "O 98%"}], "bulk_modulus_GPa": 227, "percent_change_of_axes_for_1_percent_of_volume": {"a": 0.4, "c": 0.21}}, "structure": {"cell": {"a": 4.562, "c": 9.26}, "sites": [["Pd", "2a", 0, 0, 0], ["Cr", "2a", 0, 0, 0.3348], ["Sn", "2a", 0, 0, 0.6662], ["O", "4c", 0.185, 0.185, 0.1728], ["O", "4c", 0.1931, 0.1931, 0.4927], ["O", "4c", 0.2049, 0.2049, 0.8359]], "relaxed_in": "r²SCAN", "starting_structure": "a calculated one from the Alexandria database"}, "ground_state": {"method": "r²SCAN", "program": "dft", "energy_above_hull_meV_per_atom": 69, "magnetic_order": "antiferromagnetic"}, "notes_on_the_results": {"notes": ["A separate calculation of its harmonic spectrum, by frozen waves, found no imaginary mode at its own wavevectors.", "The remaining notes are on the crystal's structure and ground state.", "Without a U, the gap in r²SCAN of a compound with moments on an open d shell can be several times too narrow."]}, "run_times": {"this_property": ["r²SCAN relaxation in a fixed cell, 5 runs (36 atoms, 100 k-points, spin-polarised): from 41 s (3 steps) to 81 s (5 steps) on 16 vCPUs (AMD EPYC), summing to 4.8 min.", "r²SCAN finite-difference Γ-point phonons with their ground state, 3 runs (36 atoms, 100 k-points, spin-polarised): 24 to 59 min each on 16 vCPUs (Intel Xeon), summing to 1.9 h.", "Together these used 31 vCPU-hours."]}}